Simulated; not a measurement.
{"formula": "Ca3Sc2Ge3O12", "space_group": "Ia-3d", "property": "pair of antisites", "of": {"defect": "Ca and Sc on each other's sites", "charge": 0}, "method": {"name": "r²SCAN supercell, relaxed in a fixed cell", "program": "dft", "known_error": "It wasn't checked against measurement; in our tests larger cells changed it by up to 0.52 eV, and may change it by more where the two atoms aren't neighbours or leave their sites."}, "notes": ["Two nearby atoms of unlike elements, from among Ca, Ge and Sc, were exchanged in a supercell of 80 atoms that repeats every 10.8 Å, and all atoms were relaxed in the fixed cell.", "Only the neutral defect was calculated, though in a crystal with a gap a charged one may cost less.", "The remaining notes are on the crystal's structure and ground state.", "The gap in r²SCAN is typically 20 to 30% too narrow, by our tests."], "values": {"energy_to_exchange_two_nearby_atoms_eV": 1.86}, "structure": {"cell": {"a": 12.511}, "sites": [["Ca", "24c", 0.125, 0, 0.25], ["Sc", "16a", 0, 0, 0], ["Ge", "24d", 0.375, 0, 0.25], ["O", "96h", 0.0349, 0.0528, 0.6552]], "relaxed_in": "r²SCAN", "starting_structure": "a measured one from the Crystallography Open Database"}, "ground_state": {"method": "r²SCAN", "program": "dft", "energy_above_hull_meV_per_atom": 0, "magnetic_order": "none"}, "notes_on_the_results": {"notes": ["The cheapest pair is Ca–Sc (3.50 Å), whose exchange takes 1.86 eV.", "The mean distance to the atoms that were nearest to each site goes from 2.48 to 2.35 Å with Sc on Ca's site (8 O, which end at 2.16 to 2.68 Å) and from 2.10 to 2.25 Å with Ca on Sc's site (6 O). Those atoms are each site's nearest before the swap, and needn't be so afterwards.", "The crystal's gap in r²SCAN is 4.30 eV, and the swap leaves no level deep in it, and no free electrons or holes.", "A learned potential (PET-OMat) gave DFT its first guesses, and found no other low minimum by pushing the atoms around this pair, leaving aside any in which it goes back. Also relaxed: Ge–Sc (3.50 Å), 0.06 eV higher. A further pair was relaxed only with that potential, which puts Ca–Ge (3.13 Å) higher, though it can misrank them."]}, "run_times": {"this_property": ["The learned potential PET-OMat, relaxations of a supercell with an antisite pair (80 atoms, 3 defect positions): 57 s on 16 vCPUs (AMD EPYC).", "r²SCAN relaxation in a fixed cell, 3 runs (80 atoms, 2×2×2 k-mesh, 5 steps): 16 to 68 s each on 16 vCPUs, summing to 2.1 min.", "r²SCAN single point, 7 runs (80 atoms): from 14 s to 94 s (both of those: 3×3×3 k-mesh) on 16 vCPUs, summing to 4.2 min.", "r²SCAN single point (80 atoms, 2×2×2 k-mesh): 35 s on 4 vCPUs (AMD EPYC).", "Together these used 2.0 vCPU-hours.", "Its runs, timed or not, include those on the perfect crystal."]}}